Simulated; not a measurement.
{"formula": "C14H8Cu2N6O", "space_group": "C2/c", "property": "orbital make-up of the electronic states", "method": {"name": "r²SCAN+rVV10, with Löwdin's projections of the states", "program": "our DFT code", "known_error": "In our tests on 61 crystals, our DFT code and VASP agreed within 0.05 eV on a centre and 1 point on a share nine times in ten, but another choice of orbitals often changes a share by 10 to 60% of itself, and typically moves a centre by 0.1 eV, or by 0.3 for an early metal's d and 0.7 for a metal's p."}, "notes": ["Our DFT code projects the states on free atoms' orbitals, made orthogonal by Löwdin's method, and our own script averages over energy, so counts and shares are approximate.", "A shell's centre is the mean energy of the middle 80% of its filled states, over all its element's atoms, and its marks are the means around their 10% and 90% points. Its count includes its share of the bonds, so a formally empty shell has one too.", "Energies are from the valence-band top, and states are counted down to −12 eV. A shell may have gaps between its marks, so its centre is a mean and needn't be a level. Weight in a distant band can pull a mark far out, and the centre too.", "The shares of the highest filled and the lowest empty state are means over any states that are degenerate with them. Those within 0.3 eV can differ, since a flatter band nearby can outweigh that state.", "The rest of the states lies in shells that aren't named, such as most elements' outer s, or in no orbital, as between the atoms. Most metals' empty p shells aren't projected on, so their neighbours' counts and shares take in part of that weight.", "The remaining notes are on the crystal's structure and ground state.", "r²SCAN+rVV10 puts Cu's and Ag's filled d levels too high, so such a compound's gap is typically 0.6 to 1.1 eV too narrow, and can close."], "caution": "Some of these results are doubtful; see the notes after them.", "values": {"filled_shells": {"Cu 3d": {"electrons_per_atom": 9.6, "centre_eV": -1.01, "lower_mark_eV": -3.6, "upper_mark_eV": -0.2}, "C 2p": {"electrons_per_atom": 2.5, "centre_eV": -5.99, "lower_mark_eV": -9.7, "upper_mark_eV": -2.9}, "O 2p": {"electrons_per_atom": 3.8, "centre_eV": -7.76, "lower_mark_eV": -11.2, "upper_mark_eV": -5.1}, "N 2p": {"electrons_per_atom": 3.5, "centre_eV": -5.22, "lower_mark_eV": -9.2, "upper_mark_eV": -2.5}, "H 1s": {"electrons_per_atom": 0.6, "centre_eV": -7.13, "lower_mark_eV": -10.0, "upper_mark_eV": -4.7}}, "shares_within_0.3_eV_of_the_valence_band_top_percent": {"Cu 3d": 69, "N 2p": 12, "C 2p": 7, "the rest": 13}, "shares_within_0.3_eV_of_the_conduction_band_bottom_percent": {"C 2p": 64, "N 2p": 21, "O 2p": 8, "Cu 3d": 4, "the rest": 3}, "shares_of_the_highest_filled_state_percent": {"Cu 3d": 66, "N 2p": 13, "C 2p": 7, "the rest": 13}, "shares_of_the_lowest_empty_state_percent": {"C 2p": 65, "N 2p": 20, "O 2p": 9, "Cu 3d": 3, "the rest": 3}}, "structure": {"cell": {"a": 9.617, "b": 15.542, "c": 9.269, "beta": 108.59}, "sites": [["Cu", "8f", 0.2116, 0.0508, 0.1653], ["C", "8f", 0.0065, 0.2029, 0.4224], ["C", "8f", 0.0482, 0.289, 0.4387], ["C", "8f", 0.0583, 0.3527, 0.1047], ["C", "8f", 0.1155, 0.2908, 0.7831], ["C", "8f", 0.2055, 0.004, 0.4858], ["C", "8f", 0.2043, 0.3282, 0.1619], ["C", "8f", 0.2361, 0.2408, 0.1701], ["O", "4e", 0, 0.7636, 0.25], ["N", "8f", 0.0754, 0.3713, 0.7713], ["N", "8f", 0.1337, 0.1781, 0.1306], ["N", "8f", 0.2067, 0.026, 0.3654], ["H", "8f", 0.0287, 0.4203, 0.0939], ["H", "8f", 0.0862, 0.1511, 0.4526], ["H", "8f", 0.163, 0.3066, 0.4843], ["H", "8f", 0.209, 0.1244, 0.8036]], "relaxed_in": "r²SCAN+rVV10", "starting_structure": "a measured one from the Crystallography Open Database"}, "ground_state": {"method": "r²SCAN+rVV10", "program": "our DFT code", "energy_above_hull_meV_per_atom": 292, "magnetic_order": "none"}, "notes_on_the_results": {"notes": ["What a shell has below the lowest energy that is counted, as in the 2s bands of N, O and F, is left out, so its count can be short. That limit may run through a band here, so the marks and centres of O 2p and H 1s may depend on it.", "The remaining notes are on the crystal's structure and ground state.", "Its volume ends 5% smaller than in the measured structure from which it began. The calculation leaves out thermal and zero-point expansion."]}, "run_times": {"this_property": ["Our DFT code, r²SCAN+rVV10 single point with density of states (62 atoms, 4×4×4 k-mesh, 7×7×7 k-mesh for the density of states): 2.5 min on 16 vCPUs (AMD EPYC)."]}}